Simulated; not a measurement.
{"formula": "K5AgO2S", "space_group": "P4/mmm", "property": "point defect", "of": {"defect": "Ag on K's site", "site": ["K", "4i", 0, 0.5, 0.2394]}, "method": {"name": "r²SCAN+rVV10 supercell at one k-point, searched from several starting structures in PBEsol, corrected for its size, and set against HSE06's band edges", "program": "VASP 6.6.1, with our DFT code for the band edges and the permittivity, and pydefect 0.10.1 for the correction"}, "notes": ["Charges from +2 to −2 were calculated, in a supercell of 54 atoms whose images lie 11.6 Å apart. There, at one mean-value k-point, away from Γ, VASP relaxed 19 defect structures with PBEsol, and then, with r²SCAN+rVV10, the best at each charge that the defect held. A relaxation stops, often at its first step in the second functional, once it is predicted to gain under 4 meV more in the first or 8 meV in the second, and that gain is counted. One that runs out of steps may have up to 50 meV left. The size correction (after Kumagai and Oba) uses a static permittivity of 7.2 to 8.4 by axis. Of two sites it is on the one that is lowest at a charge of 0, by 0.74 eV in PBEsol. Its other charges were started only there, and on another site its levels may differ.", "The remaining notes are on the crystal's structure and ground state.", "r²SCAN+rVV10 puts Cu's and Ag's filled d levels too high, so such a compound's gap is typically 0.6 to 1.1 eV too narrow, and can close."], "caution": "Some of these results are doubtful; see the notes after them.", "structure": {"cell": {"a": 5.166, "c": 9.114}, "sites": [["K", "1a", 0, 0, 0], ["K", "4i", 0, 0.5, 0.2394], ["Ag", "1b", 0, 0, 0.5], ["O", "2g", 0, 0, 0.2803], ["S", "1c", 0.5, 0.5, 0]], "relaxed_in": "r²SCAN+rVV10", "starting_structure": "a calculated one from the Open Quantum Materials Database"}, "values": {"stable_charges": null, "transition_levels": null, "formation_energy_with_fermi_level_at_valence_band_top_eV": null, "formation_energy_with_fermi_level_in_mid_gap_eV": null}, "ground_state": {"method": "r²SCAN+rVV10", "program": "our DFT code", "energy_above_hull_meV_per_atom": 33, "magnetic_order": "none"}, "notes_on_the_results": {"notes": ["The band edges are HSE06's, by our DFT code, 2.9 eV apart. Aligned by the mean electrostatic potential, HSE06's valence-band top lies 0.70 eV below r²SCAN+rVV10's, and its conduction-band bottom 0.47 eV above r²SCAN+rVV10's, whose gap is 1.76 eV with the supercell's settings. Unless it is said below, a deep level stays put while those edges move, so its depth changes by that edge's shift.", "The defect's levels aren't settled, since at a charge of +2 the whole cell rearranged. Started from the same rearrangement, the perfect supercell gains nothing that matters in PBEsol, so the rearrangement is the defect's own, and reaches too far for this cell.", "The study goes on without counting those runs of the defect, so none of the numbers below is settled. That leaves no calculated state at a charge of +2, though one there may be stable. It may lie far lower, so any formation energy below may be far too high, and any charge beyond those that were calculated is a guess. As the Fermi level rises through the gap, the defect's charge goes from +1 to 0, then −2. (+1/0) lies 0.43 eV above the valence-band top and 2.50 eV below the conduction-band bottom: its hole traps itself on and around one Ag (one with 2 O neighbours). That comes from the closed shell's own orbital, counted from the band edge, which avoids the self-interaction that spreads such a carrier. This level moves with that edge, so HSE06's shift is no part of its depth. In our tests a carrier that spreads this far over its neighbours came out 0.2 to 0.3 eV too deep in a cell of the usual size. This study doesn't try the perfect crystal, which may trap a hole as deeply by itself. (0/−2) lies 2.61 eV above the valence-band top and 0.32 eV below the conduction-band bottom. It takes more than one electron at once (negative U), and there the charge −1 lies 0.44 eV higher.", "At a charge of 0, it has 2 O at 2.09 Å, where K had 2 O at 2.61 Å and 2 S at 3.38 Å (of which 2 S are now 4.04 Å away), and lies 0.6 Å off the site, and one K atom has moved 1.1 Å away from the defect's site. At a charge of −2, it has 7 K at 3.24 to 3.63 Å, 3 Ag at 3.33 to 3.89 Å and 1 O at 3.92 Å, where K had 2 O at 2.61 Å, 2 S at 3.38 Å and 2 Ag at 3.51 Å (of which 2 O are now 3.96 to 4.14 Å away and 2 S are now 4.84 to 6.63 Å away), and lies 3.3 Å off the site, and one K atom has moved 1.1 Å towards the defect's site. At a charge of +1 the defect has the trapped hole. 30% of its orbital is on one Ag, with 56% in all on two O nearby. The Ag's 2 bonds to O, of 2.00 Å, shorten by 0.08 Å. Farther out, one K at 3.32 Å moves most, by 0.19 Å.", "Formation energy, not settled: 0.99 eV with the Fermi level in mid-gap (0.55 eV at the valence-band top and 0.34 eV at the conduction-band bottom), under the conditions of growth that favour the defect most, with chemical potentials, counted from the elements at 0 K, of 0.00 eV for Ag and −0.46 eV for K, in equilibrium with elemental Ag, solid K₂O from the Materials Project, solid K₂S from the Materials Project and solid K₂SO₄ from the Materials Project. These energies put the crystal 33 meV per atom above its competing phases of other formulas, so it is taken as level with them, which narrows the chemical potentials' range or fixes them.", "At a charge of −2 the defect can capture a hole from the valence-band top, which frees 2.17 eV. Its luminescence isn't settled, since its levels aren't, so these numbers are only for information. The atoms then rearrange, by 31.7 amu^½ Å in mass-weighted distance, and give 1.54 eV to phonons, so the emission peaks at 0.63 eV. Of that relaxation, 0.36 eV is the correction for the cell's size, mostly for the ions' polarisation beyond it. The motion and its forces are only those within the cell. An atom moves by 1.5 Å or more, so that distance is too long if a like site lies nearer. By the forces that set off that motion, the phonons' mean energy is 11 meV, and so the Huang–Rhys factor is 139. That makes the band 0.31 eV wide at half its height in the cold, and 0.67 eV at 300 K. The two states' parabolas cross 0.06 eV up, which is the classical barrier to capture without light. Any error in HSE06's gap passes into these energies. This capture is at the level (−1/−2), 2.17 eV above the valence-band top and 0.76 eV below the conduction-band bottom. That isn't among the levels above, since the state at a charge of −1 misses being stable by 0.44 eV where it comes nearest. In that state, with one unpaired electron and 40% of the atoms' spin on five K, it has 2 O at 2.08 Å, where K had 2 O at 2.61 Å and 2 S at 3.38 Å (of which 2 S are now 4.01 to 4.04 Å away), and lies 0.6 Å off the site, and one K atom has moved 1.1 Å away from the defect's site.", "At a charge of +2 at least one starting structure didn't settle, or rearranged the whole cell, and is left out. Where Ag has a partly filled d or f shell, its levels are less sure, since r²SCAN misplaces such a shell.", "These further numbers aren't settled. A state at a charge of +2 isn't counted, since the whole cell rearranged. If it is counted, then by r²SCAN+rVV10's own states, at +2, 0, −1 and −2, without the trapped one, the uncounted state at a charge of +2 misses being stable by 4.26 eV. A carrier in a wide orbital is counted from its band edge there, and moves with it from r²SCAN to HSE06. The energy of so spread a hole depends on the cell. At its one k-point, the perfect crystal's highest filled level lies 0.00 eV below the valence-band top.", "At a charge of −2 it has moved so far that it is really an interstitial beside a vacancy. An electron that might trap itself beside it wasn't sought. Only the nearest neighbours are listed, so longer bonds may be left out."], "on_the_method": {"known_error": "This sort of defect wasn't checked systematically, but donors' levels deeper than 0.1 eV were 0.4 eV from measured ones on average, and anion vacancies' 0.6 eV; formation energies were 0.5 eV off for Schottky and Frenkel pairs, nearly all in halides, and a like calculation of neutral oxygen vacancies was 0.8 eV off."}}, "run_times": {"this_property": ["Our DFT code, r²SCAN single point, 2 runs (9 atoms): 5 s (75 k-points) and 7 s (150 k-points) on 4 vCPUs.", "Our DFT code, r²SCAN single point with band energies, 3 runs (9 atoms): from 5 s (75 k-points, bands at 22 k-points) to 15 s (75 k-points, bands at 45 k-points) on 4 vCPUs (Intel Xeon), summing to 34 s.", "Our DFT code, HSE06 single point with band energies (9 atoms, 75 k-points, bands at 3 k-points): 51 s on 16 vCPUs (Intel Xeon).", "Our DFT code, r²SCAN DFPT Γ-point phonons, permittivity and Born charges with their ground state (9 atoms, 64 k-points, further k-points of its own for the field's response): 59 s on 4 vCPUs (Intel Xeon Platinum 8488C).", "pydefect, finite-size charge corrections, 27 runs: 1 to 5 s each on 4 vCPUs (AMD EPYC), summing to 93 s.", "Its runs, timed or not, include those on the perfect crystal, and any on an element, but not those behind its hull of competing phases."]}}